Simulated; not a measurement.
{"formula": "CaPt(BO3)2", "space_group": "R-3", "property": "relaxed structure and formation energy", "method": {"name": "r²SCAN", "program": "our DFT code", "known_error": "On oxides and halides in our tests, it missed measured formation enthalpies by 0.07 eV per atom and volumes by 1% on average. Its competing phases and elements may have used any of our builds. Put on one zero, their energies agreed within 0.13 meV per atom in nine of ten, but about one magnetic run in fifty ended in another state."}, "notes": ["A learned potential took the relaxation's first steps, and DFT finished it. No distortion of lower symmetry was looked for, except any that an order of spins or orbitals brings, so the crystal may be unstable against one.", "The values with spin–orbit coupling rest on a further run, with no atom moved. All the others leave it out. In our tests on six compounds, our DFT code and VASP differed by 0.01 eV per atom on average in the coupling's effect on the formation energy.", "The hull is built from a list of measured and predicted phases of these elements, in the same method. Most of those were relaxed by a learned potential and then loosely by DFT, which in a few left the potential's cell as it was.", "In our tests the cohesive energies of 22 transition metals missed by 0.4 eV per atom on average, and a compound carries its elements' errors in proportion.", "The formation energy is relative to fcc Ca, fcc Pt, α-rhombohedral B and O₂ molecules.", "Our list of phases has no other structure of this formula, so none was compared.", "In our tests on compounds of Rh, Ir, Pd, Pt or Au with oxygen or a halogen, the gap in r²SCAN was typically 30 to 50% narrower than HSE06's, which may itself be too wide."], "values": {"formation_energy_eV_per_atom": -2.232, "energy_above_hull_meV_per_atom": 10, "cohesive_energy_eV_per_atom": 5.95, "band_gap_eV": 2.73, "gap_is_direct": false, "least_direct_gap_eV": 2.91, "density_g_per_cm3": 5.51, "volume_Å3_per_atom": 10.63, "magnetic_order": "none", "formation_energy_with_spin_orbit_eV_per_atom": -2.242, "band_gap_with_spin_orbit_eV": 2.72, "least_direct_gap_with_spin_orbit_eV": 2.87, "dimensions_of_bonding": 3, "is_polar": false, "nearest_neighbours_Å": {"B–O": 1.38, "Pt–O": 2.01, "Ca–O": 2.35}, "neighbours": {"Ca": "6 O at 2.35 Å [CaO₆ octahedron, angles 84 to 96°]", "Pt": "6 O at 2.01 Å [PtO₆ octahedron]", "B": "3 O at 1.38 Å", "O": "1 B at 1.38 Å, 1 Pt at 2.01 Å (B–O–Pt 122°) and 1 Ca at 2.35 Å"}, "shortest_distances_of_other_pairs_Å": {"Ca–Pt": 3.85}, "lowest_mixture_of_other_formulas": [{"formula": "CaB2O4", "space_group": "Pccn", "share_of_atoms": 0.7, "formation_energy_eV_per_atom": -2.935, "structure_is_from": "the Materials Project"}, {"formula": "PtO2", "space_group": "Pnnm", "share_of_atoms": 0.3, "formation_energy_eV_per_atom": -0.625, "structure_is_from": "the Materials Project"}], "energy_above_that_mixture_meV_per_atom": 10}, "structure": {"cell": {"a": 4.793, "c": 16.033}, "sites": [["Ca", "3a", 0, 0, 0], ["Pt", "3b", 0, 0, 0.5], ["B", "6c", 0, 0, 0.2349], ["O", "18f", 0.0266, 0.2989, 0.2397]], "relaxed_in": "r²SCAN", "before_relaxation": {"source": "a calculated one, made by putting other elements into a structure from the Materials Project or the Crystallography Open Database and relaxing it with the learned potential PET-OMat", "space_group": "R-3", "cell": {"a": 4.847, "c": 16.164}, "sites": [["Ca", "3a", 0, 0, 0], ["Pt", "3b", 0, 0, 0.5], ["B", "6c", 0, 0, 0.2344], ["O", "18f", 0.0261, 0.2977, 0.2395]]}}, "notes_on_the_results": {"notes": ["Through its 6 O, Ca shares corners with 6 Pt and 6 B. Through its 6 O, Pt shares corners with 6 Ca and 6 B. Through its 3 O, B shares corners with 3 Ca and 3 Pt.", "No moments survive from a start with parallel spins.", "The band gap is indirect, from the zone-boundary point k = (0.5, 0, 0.5) to the zone-boundary point k = (0, 0.5, 1). The least direct gap lies at the zone-boundary point k = (0, 0.5, 1). Here k is in the reciprocal axes of the conventional cell."]}, "run_times": {"relaxation_and_ground_state": ["The learned potential PET-MAD, first guess at the structure, which DFT may not use (10 atoms): 9 s on 4 vCPUs (AMD EPYC).", "Our DFT code, r²SCAN single point, 3 runs (10 atoms): from 7 s (4×4×4 k-mesh) to 10 s (432 k-points) on 4 vCPUs (AMD EPYC), summing to 26 s.", "Our DFT code, r²SCAN relaxation (10 atoms, 98 k-points, 6 steps): 8 s on 4 vCPUs (AMD EPYC).", "Our DFT code, r²SCAN single point with band energies, 3 runs (10 atoms, 98 k-points): from 9 s (bands at 19 k-points) to 13 s (bands at 139 k-points) on 4 vCPUs (AMD EPYC), summing to 32 s.", "Our DFT code, r²SCAN+SOC single point with band energies (10 atoms, 4×4×4 k-mesh, bands at 10 k-points): 13 s on 4 vCPUs (AMD EPYC).", "Together these used 5.9 vCPU-minutes."]}}